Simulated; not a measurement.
{"formula": "Cs2Cu2USe4", "space_group": "C2/m", "property": "magnetic ground state among collinear orders", "method": {"name": "r²SCAN+rVV10", "program": "dft", "known_error": "On compounds of Ce, Yb and the actinides in our tests, it told rightly whether a magnet has a net moment or is an antiferromagnet in 29 of 41, and gave moments to 30 of 43 that have no magnetic order. Its competing phases and elements may have used any of our builds. Put on one zero, their energies agreed within 0.13 meV per atom in nine of ten, but about one magnetic run in fifty ended in another state."}, "notes": ["The moments are spins alone, and a site's is that within a sphere whose radius is about 0.4 of its atom's shortest bond.", "A label such as Se1 counts that element's sites, in the structure's order.", "A partly filled 5f shell has several states in r²SCAN, and a calculation can end in one that is up to 0.1 eV per atom above the lowest, with another gap and another ranking of the magnetic orders.", "The moments on uranium are the spins alone, without the orbital moment, which opposes the spin and is usually as large or larger. The real moments on uranium, and their order, may be quite different, or they may vanish.", "r²SCAN puts the filled 5f levels of uranium too high and the empty ones too low, so the real gap may be much wider than r²SCAN's."], "caution": "Some of these results are doubtful; see the notes after them.", "structure": {"cell": {"a": 15.009, "b": 4.15, "c": 8.351, "beta": 108.12}, "sites": [["Cs", "4i", 0.1394, 0, 0.5602], ["Cu", "4i", 0.3216, 0, 0.0168], ["U", "2a", 0, 0, 0], ["Se", "4i", 0.1957, 0, 0.1551], ["Se", "4i", 0.4781, 0, 0.2234]], "relaxed_in": "r²SCAN+rVV10", "starting_structure": "a calculated one, made by putting other elements into a structure from the Materials Project or the Crystallography Open Database and relaxing it with the learned potential PET-OMat"}, "values": {"magnetic_order": "antiferromagnetic", "kind_of_order_is_decided_in_this_method": true, "net_moment_μB_per_formula_unit": 0.0, "site_moments_μB": {"U": [2.05, -2.05], "Se1": [0.03, -0.03], "Se2": [0.03, -0.03]}, "list_of_orders": [{"order": "the ground state's order (spins opposed in none of the U–U pairs at 4.15 Å, all at 7.79 Å and all at 8.35 Å)", "energy_meV_per_magnetic_atom": -35}, {"order": "spins opposed in none of the U–U pairs at 4.15 Å, all at 7.79 Å and none at 8.35 Å", "energy_meV_per_magnetic_atom": -2.7}, {"order": "parallel spins", "energy_meV_per_magnetic_atom": 0}, {"order": "spins opposed in all of the U–U pairs at 4.15 Å, half at 7.79 Å and none at 8.35 Å", "energy_meV_per_magnetic_atom": 12.4}]}, "ground_state": {"method": "r²SCAN+rVV10", "program": "dft", "energy_above_hull_meV_per_atom": 0}, "notes_on_the_results": {"notes": ["By their coarse meshes of k-points, the list's energies can be several meV off.", "Spins are parallel out to 4.15 Å, and opposed in all of the U–U pairs at 7.79 Å and in none at 8.30 Å.", "This is the lowest state found from seven collinear starts. The list's distances and energies, per U, are from rougher runs with fewer k-points, on the structure relaxed from parallel spins. With the full k-points, and relaxed only where that promised a gain, this state lies 2.7 meV per U below parallel spins. Relaxing this order promised next to no gain, so its structure is the one to which the parallel start relaxed. The list leaves out further states, from +12.4 up.", "The list's differences are far larger than the final runs', so its states probably have other fillings of the orbitals, and those differences aren't couplings of the spins.", "Its bands and formation energy have no values with spin–orbit coupling, since the further runs for that didn't find the crystal's gap again, even without the coupling.", "The sizes of their spin moments in μB with the coupling, and in brackets without it, are: U 1.90 (2.07)."]}}